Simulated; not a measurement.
{"formula": "Ta5Nb4", "space_group": "Fmmm", "property": "relaxed structure and formation energy", "method": {"name": "r²SCAN", "program": "dft", "known_error": "On alloys and other crystals with few anions or none in our tests, it missed measured formation enthalpies by 0.05 eV per atom and volumes by 1.5% on average. Its competing phases and elements may have used any of our builds. Put on one zero, their energies agreed within 0.13 meV per atom in nine of ten, but about one magnetic run in fifty ended in another state."}, "notes": ["A learned potential took the relaxation's first steps, and DFT finished it. No distortion of lower symmetry was looked for, except any that an order of spins or orbitals brings, so the crystal may be unstable against one.", "The values with spin–orbit coupling rest on a further run, with no atom moved. All the others leave it out.", "The hull is built from a list of measured and predicted phases of these elements, in the same method. Most of those were relaxed by a learned potential and then loosely by DFT, which in a few left the potential's cell as it was.", "In our tests the cohesive energies of 22 transition metals missed by 0.4 eV per atom on average, and a compound carries its elements' errors in proportion.", "The states at the Fermi level are averaged over about 0.1 eV.", "A label such as Ta1 counts that element's sites, in the structure's order.", "The formation energy is relative to bcc Ta and bcc Nb.", "Our list of phases has no other structure of this formula, so none was compared."], "values": {"formation_energy_eV_per_atom": -0.003, "energy_above_hull_meV_per_atom": 3, "cohesive_energy_eV_per_atom": 7.28, "band_gap_eV": 0.0, "states_at_fermi_level_per_eV_per_atom": 1.26, "unenhanced_sommerfeld_coefficient_mJ_per_K2_per_mol_of_atoms": 2.98, "density_g_per_cm3": 13.07, "volume_Å3_per_atom": 18.02, "magnetic_order": "none", "formation_energy_with_spin_orbit_eV_per_atom": -0.007, "band_gap_with_spin_orbit_eV": 0.0, "states_at_fermi_level_with_spin_orbit_per_eV_per_atom": 1.26, "dimensions_of_bonding": 3, "is_polar": false, "nearest_neighbours_Å": {"Nb–Nb": 2.84, "Ta–Nb": 2.84, "Ta–Ta": 2.85}, "neighbours": {"Ta1": "10 Ta (4 at 2.85, 2 at 3.32 and 4 at 3.33 Å) and 4 Nb at 2.86 Å", "Ta2": "6 Nb (2 at 2.84 and 4 at 3.29 Å) and 8 Ta (6 at 2.85 to 2.88 and 2 at 3.27 to 3.32 Å)", "Ta3": "8 Nb (2 at 2.86, 4 at 2.87 and 2 at 3.28 Å) and 6 Ta (2 at 2.88, 2 at 3.25 and 2 at 3.33 Å)", "Nb": "6 Nb (3 at 2.84 to 2.87 and 3 at 3.33 to 3.35 Å) and 8 Ta (5 at 2.84 to 2.87 and 3 at 3.28 to 3.29 Å)"}, "lowest_mixture_of_other_formulas": [{"formula": "Ta2Nb3", "space_group": "C2/m", "share_of_atoms": 0.741, "formation_energy_eV_per_atom": -0.005, "structure_is_by_analogy": true}, {"formula": "Ta", "space_group": "P-42_1m", "share_of_atoms": 0.259, "formation_energy_eV_per_atom": -0.01, "lies_below_the_elements_reference": true, "structure_is_from": "the Materials Project"}], "energy_above_that_mixture_meV_per_atom": 3}, "structure": {"cell": {"a": 4.672, "b": 9.909, "c": 14.017}, "sites": [["Ta", "4a", 0, 0, 0], ["Ta", "8h", 0, 0.3352, 0], ["Ta", "8i", 0, 0, 0.3308], ["Nb", "16m", 0, 0.1689, 0.1653]], "relaxed_in": "r²SCAN", "before_relaxation": {"source": "a calculated one from the Alexandria database", "space_group": "Fmmm", "cell": {"a": 4.7, "b": 9.951, "c": 14.042}, "sites": [["Ta", "4a", 0, 0, 0], ["Ta", "8h", 0, 0.3353, 0], ["Ta", "8i", 0, 0, 0.3311], ["Nb", "16m", 0, 0.1687, 0.1654]]}}, "notes_on_the_results": {"notes": ["The relaxed crystal is itself among the listed phases, one from Alexandria.", "No lower state came from starting with parallel or opposed spins."]}, "run_times": {"relaxation_and_ground_state": ["The learned potential PET-MAD, first guess at the structure, which DFT may not use (9 atoms): 10 s on 4 vCPUs (Intel Xeon).", "r²SCAN single point, 17 runs (9 atoms): from 10 s (192 k-points, light settings) to 50 s (192 k-points, spin-polarised, light settings) on 4 vCPUs, summing to 5.7 min.", "r²SCAN single point, 4 runs (18 atoms, 96 k-points, spin-polarised, light settings): 6 to 16 s each on 16 vCPUs, summing to 44 s.", "r²SCAN relaxation (9 atoms, 240 k-points, 5 steps): 20 s on 4 vCPUs (Intel Xeon 6975P-C).", "r²SCAN relaxation (9 atoms, 648 k-points, 5 steps): 4 s on one H100 GPU.", "r²SCAN single point with band energies (9 atoms, 324 k-points, bands at 258 k-points): 20 s on 4 vCPUs (AMD EPYC).", "r²SCAN single point with density of states (9 atoms, 96 k-points, 768-point k-mesh for the density of states): 29 s on 4 vCPUs (Intel Xeon Platinum 8488C).", "r²SCAN+SOC single point with density of states (9 atoms, 96 k-points, 768-point k-mesh for the density of states): 22 s on 16 vCPUs (Intel Xeon).", "Together these used 46 vCPU-minutes and 4 s of an H100."]}}